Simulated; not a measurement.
{"material": "A free film of polar orthorhombic (Pca2₁) ZrO2 with (111) faces, 8 layers of cations thick, at its crystal's own lattice, bare", "series": ["A free film of polar orthorhombic (Pca2₁) ZrO2 with (111) faces, at its crystal's own lattice, bare. What changes is the thickness.", "A free film of a compound in the phase polar orthorhombic (Pca2₁) with (111) faces, 8 layers of cations thick, at its crystal's own lattice, bare. What changes is the compound.", "A free film of ZrO2 with faces that come from the fluorite cube's {111}, 8 layers of cations thick, at its crystal's own lattice, bare. What changes is the phase and its face.", "A free film of polar orthorhombic (Pca2₁) ZrO2 with (111) faces, 8 layers of cations thick, bare. What changes is the strain.", "A free film of polar orthorhombic (Pca2₁) ZrO2 with (111) faces, 8 layers of cations thick, at its crystal's own lattice. What changes is what cancels the polarisation's bound charge.", "A free film of polar orthorhombic (Pca2₁) ZrO2 with (111) faces, 8 layers of cations thick, at its crystal's own lattice, with both faces ended alike. What changes is the ending."], "method": "Plane-wave PAW DFT in VASP 6.6.1, with static nuclei and a 600 eV cutoff, on a neutral periodic film of Zr32O64 with 14 Å of vacuum and a dipole correction. It was cut from the crystal's r²SCAN+rVV10 structure (indexed on a cell of 5.273, 5.062 and 5.085 Å at 90.0°, 90.0° and 90.0°), with a face of 7.175 × 7.310 Å at 60.8°. Energies are on a 1×2 k-mesh that is shifted off Γ. Levels are on a 2×2 one with Γ, which can miss a band's edge, and so are HSE06's energies, as differences from r²SCAN+rVV10's. One-shot HSE06 is HSE06's energy and levels on r²SCAN+rVV10's orbitals, without self-consistency. There is no vibrational energy, substrate or electrode. The learned potential PET-MAD, with an electrostatic term of ours, relaxed 534 arrangements of a face on 1 cut between the layers of cations, with the inside held, and then 19 whole films. It also relaxed 1 start made from the forms that like films take at another thickness or strain, in a smaller cell or in a like compound. With steps from PET-MAD, r²SCAN+rVV10 relaxed 3 structures, and this is the lowest that keeps the phase. The others ended +0.01 and +0.23 eV from it. No larger cell was searched, and no other phase unless this film or a like one fell into it. Every atom was free, with no symmetry. The other functionals' values are single points on that structure and on its crystal's. By our own marks, a film keeps its phase if at most a twentieth of its middle layers' bonds break, as few are new, and as vectors they lie within 0.35 Å of the crystal's on average. A bond that moves by over 1.2 Å counts as broken.", "known_errors": ["r²SCAN+rVV10's bare surface energies, as means over Wulff shapes, against 17 measured on oxides, nearly all by calorimetry on powders: 28% off on average (our mark is 25%), and 7 are too large in size; the changes between them are 79% off (mark 50%), and 37 of 49 go the right way. This missed our marks. The measurements disagree too: monoclinic ZrO2 has 3.45 J/m² by its heat of solution (Radha et al., 2009), and 1.93 by that of adsorbing water (Drazin and Castro, 2015).", "r²SCAN+rVV10's shifts of the outer atoms, against 18 from diffraction on TiO2, Al2O3, MgO and ZnO: 64% off on average (our mark is 40%), and 12 are too large in size; 16 of 18 have the right sign. This missed our marks.", "The crystals' ionisation energies in HSE06, one-shot or self-consistent, against 9 from photoemission on oxides and GaN: 7% off on average (our mark is 10%), and 3 are too large in size; the changes between them are 71% off (mark 50%), and 24 of 27 go the right way. This missed our marks.", "A search with twice the effort, from another seed, found a lower form, by over 0.02 J/m², in 0 of 40 bare films that keep their phase. The largest gain was 0.00 J/m², or 0% of their mean surface energy.", "The records give the forms so found, but a film with no such start may have missed as much.", "In PBEsol, Quantum ESPRESSO's energies for each area differ from VASP's by 1.1% on average, in 82 of our bare films.", "On average over the 319 of our bare ZrO2 films that had both, one-shot HSE06 differs from self-consistent HSE06 by 0.2% in the energy for each area, +0.05 eV (+0.6%) in the ionisation energy and +0.12 eV (+2.4%) in the gap."], "doubts": ["Some of these results are doubtful; see the notes after them."], "thickness_at_the_crystal's_density_nm": 2.37, "r²SCAN+rVV10_phase": "Of the 137 bonds that its middle has as cut, it has broken 0, and it has made 0 new. As vectors they lie 0.12 Å from the crystal's. The coordination there is 6.5. So it keeps its phase.", "energies": {"about": "The film's energy over that of its crystal, for the area of its two faces, so it's their mean.", "excess_energy_J_per_m2": {"r²SCAN+rVV10": 1.681, "r²SCAN": 1.432, "PBEsol": 1.377, "LDA": 1.627, "one-shot HSE06": 1.32, "spread_as_percent_of_the_main_value": 21}, "the_compound's_usual_phase": "monoclinic (P2₁/c)", "the_film's_energy_over_that_phase's_crystal_meV_per_cation": {"r²SCAN+rVV10": 334.8, "r²SCAN": 305.5, "PBEsol": 298.2, "LDA": 330.5, "one-shot HSE06": 298.1}, "its_own_crystal's_part_of_that_meV_per_cation": {"r²SCAN+rVV10": 34.8, "r²SCAN": 50.0, "PBEsol": 52.3, "LDA": 40.1, "one-shot HSE06": 62.4}}, "r²SCAN+rVV10_stress": {"about": "The film's stress beyond its crystal's, as the mean of its two faces. It's positive where a face would shrink, and x is along the cell's first axis.", "excess_stress_N_per_m": {"xx": 2.09, "yy": 2.37, "xy": -0.49}}, "r²SCAN+rVV10_polarisation": {"the_crystal's_bound_charge_by_formal_charges": "0.91 e on each face of the cell (32 μC/cm²), positive on the bottom", "cations'_mean_shift_against_the_anions_along_x_y_and_the_normal_A": {"in_the_crystal": [0.205, -0.115, -0.169], "in_the_film's_middle": [0.193, -0.091, -0.058]}, "about_that_shift": "The film's is the crystal's, plus the mean change in each middle cation's offset from the centre of the 8 anions that are its nearest in the unstrained crystal.", "that_shift_in_the_middle_along_the_crystal's_as_percent_of_it": 72}, "levels_eV": {"the_top's_vacuum_over_the_bottom's": {"r²SCAN+rVV10": 2.56, "r²SCAN": 2.55, "PBEsol": 2.31, "LDA": 2.33}, "about_the_edges": "Against the vacuum beside each face. The film's own edges are its last filled and first empty levels, wherever in the film they lie. The crystal's edges are those of the bulk, placed by the mean potential at the middle layers' cations, so they leave out surface states and confinement.", "the_film's_own_edges": {"r²SCAN+rVV10": {"top": {"ionisation_energy": 7.17, "electron_affinity": 5.4}, "bottom": {"ionisation_energy": 4.62, "electron_affinity": 2.85}, "gap": 1.77}, "one-shot HSE06": {"top": {"ionisation_energy": 7.91, "electron_affinity": 4.93}, "bottom": {"ionisation_energy": 5.36, "electron_affinity": 2.38}, "gap": 2.98}}, "the_crystal's_edges": {"r²SCAN+rVV10": {"top": {"ionisation_energy": 8.7, "electron_affinity": 4.31}, "bottom": {"ionisation_energy": 6.14, "electron_affinity": 1.76}, "gap": 4.39}, "one-shot HSE06": {"top": {"ionisation_energy": 9.44, "electron_affinity": 3.84}, "bottom": {"ionisation_energy": 6.89, "electron_affinity": 1.28}, "gap": 5.6}}}, "r²SCAN+rVV10_structure": {"about": "Coordinations are Hoppe's effective ones, with their weighted bond lengths. An anion's charge is Bader's, with its hydrogens'. A face's anions are those down to 1.2 Å under its outer layer of cations.", "space_group_within_0.05_A": "P1", "its_cut_leaves_two_like_faces": false, "the_crystal": {"coordination": 6.8, "bond_A": 2.148, "bader_charge_e": 2.68, "anions": ["4 O on 3 cations at 2.12 Å, -1.33 e", "4 O on 4 cations at 2.19 Å, -1.35 e"]}, "layers_of_cations_from_the_top": {"coordination": [5.6, 6.6, 6.5, 6.5, 6.5, 6.6, 6.7, 5.4], "bond_A": [2.123, 2.14, 2.137, 2.138, 2.139, 2.141, 2.139, 2.111], "bader_charge_e": [2.65, 2.69, 2.68, 2.68, 2.68, 2.68, 2.68, 2.64]}, "spacings_between_them_A": [2.967, 2.983, 2.986, 2.987, 2.987, 2.989, 2.95], "their_changes_from_the_crystal's_percent": [0.0, 0.6, 0.7, 0.7, 0.7, 0.8, -0.6], "each_face's_anions_and_any_foreign_ones_inside": {"top": ["2 O on 2 cations at 2.00 Å, -1.25 e", "4 O on 3 cations at 2.15 Å, -1.34 e", "2 O on 4 cations at 2.21 Å, -1.34 e"], "bottom": ["2 O on 2 cations at 2.01 Å, -1.27 e", "3 O on 3 cations at 2.18 Å, -1.34 e", "3 O on 4 cations at 2.23 Å, -1.37 e"]}, "cell_A": [[7.175, 0.0, 0.0], [3.572, 6.378, 0.0], [0.0, 0.0, 37.1]], "fractional_positions": {"O": "0.2740 0.2183 0.8109; 0.7638 0.8956 0.8042; 0.3250 0.8058 0.7996; 0.8109 0.2781 0.7994; 0.1598 0.5914 0.7802; 0.6855 0.6222 0.7639; 0.5416 0.2110 0.7540; 0.1365 0.1280 0.7539; 0.9501 0.8996 0.7317; 0.4232 0.5813 0.7234; 0.0034 0.4862 0.7201; 0.4871 0.9406 0.7190; 0.8220 0.2808 0.6990; 0.3469 0.3009 0.6832; 0.8053 0.8149 0.6756; 0.2013 0.8917 0.6734; 0.6086 0.5871 0.6512; 0.0818 0.2670 0.6420; 0.1496 0.6212 0.6392; 0.6607 0.1731 0.6390; 0.4825 0.9648 0.6194; 0.0076 0.9800 0.6030; 0.4607 0.5012 0.5948; 0.8614 0.5801 0.5930; 0.2693 0.2700 0.5704; 0.7388 0.9540 0.5618; 0.8095 0.3068 0.5592; 0.3209 0.8586 0.5589; 0.1419 0.6499 0.5388; 0.6667 0.6655 0.5224; 0.1197 0.1855 0.5143; 0.5207 0.2653 0.5124; 0.9273 0.9547 0.4901; 0.3971 0.6409 0.4813; 0.9803 0.5434 0.4785; 0.4687 0.9918 0.4783; 0.8006 0.3353 0.4587; 0.3259 0.3513 0.4420; 0.7800 0.8695 0.4338; 0.1777 0.9517 0.4319; 0.5866 0.6389 0.4095; 0.0545 0.3283 0.4012; 0.6407 0.2289 0.3980; 0.1282 0.6774 0.3977; 0.4593 0.0209 0.3789; 0.9846 0.0386 0.3612; 0.4398 0.5521 0.3534; 0.8350 0.6387 0.3508; 0.2398 0.3210 0.3296; 0.7123 0.0163 0.3213; 0.3011 0.9127 0.3185; 0.7879 0.3652 0.3159; 0.1193 0.7122 0.2968; 0.6407 0.7289 0.2806; 0.4778 0.3294 0.2750; 0.1092 0.2173 0.2719; 0.8755 0.0287 0.2479; 0.9739 0.5788 0.2431; 0.4160 0.6346 0.2357; 0.4682 0.0484 0.2355; 0.7883 0.3975 0.2068; 0.2884 0.4005 0.1969; 0.1658 0.9855 0.1941; 0.8160 0.8240 0.1891", "Zr": "0.9977 0.9383 0.7847; 0.4798 0.9751 0.7816; 0.0153 0.4044 0.7815; 0.4929 0.4911 0.7787; 0.6794 0.6253 0.7055; 0.6639 0.1149 0.7037; 0.1614 0.1581 0.6996; 0.1474 0.6495 0.6977; 0.3390 0.3049 0.6241; 0.3271 0.7965 0.6225; 0.8191 0.8450 0.6203; 0.8058 0.3371 0.6180; 0.9971 0.9900 0.5441; 0.9858 0.4819 0.5423; 0.4783 0.5297 0.5397; 0.4665 0.0205 0.5369; 0.6568 0.6742 0.4635; 0.6460 0.1661 0.4616; 0.1372 0.2155 0.4594; 0.1249 0.7061 0.4565; 0.3168 0.3581 0.3832; 0.3042 0.8521 0.3815; 0.7968 0.9001 0.3786; 0.7861 0.3914 0.3756; 0.9730 0.0430 0.3022; 0.9750 0.5247 0.3003; 0.4546 0.5940 0.2994; 0.4498 0.0685 0.2946; 0.5713 0.2946 0.2238; 0.6661 0.7190 0.2231; 0.1282 0.2480 0.2170; 0.0794 0.7812 0.2147"}}, "notes_on_the_results": {"doubts": ["By formal charges, the crystal's polarisation and any moved ions leave over 11 μC/cm² on each face. So its energy and stress include those of the field and the changed polarisation throughout it, and aren't its faces' own."]}, "run_times": ["a crystal's r²SCAN+rVV10 relaxation in VASP, with steps from PET-MAD, 10 runs (12 to 24 atoms): 274 to 1,537 s each on 16 vCPUs (AMD EPYC, Intel Xeon).", "a search of the faces with the learned potential PET-MAD, 2 runs (96 atoms): 288 to 635 s each on 16 vCPUs (AMD EPYC).", "a film's r²SCAN+rVV10 relaxation in VASP, with steps from PET-MAD, 6 runs (96 atoms): 2,074 to 3,536 s each on 32 vCPUs (AMD EPYC, Intel Xeon).", "relaxations with the learned potential PET-MAD (96 atoms): 54 s on 8 vCPUs (Intel Xeon).", "a film's single points in VASP, in r²SCAN+rVV10, r²SCAN, PBEsol and the LDA, with Bader's charges by critic2 (96 atoms): 1,956 s on 32 vCPUs (AMD EPYC).", "a film's one-shot HSE06 single point in VASP, after one in r²SCAN+rVV10 (96 atoms): 1,969 s on 32 vCPUs (Intel Xeon).", "a crystal's single points in VASP, in r²SCAN+rVV10, r²SCAN, PBEsol and the LDA, with Bader's charges by critic2 (12 atoms): 209 s on 8 vCPUs (Intel Xeon).", "a crystal's one-shot HSE06 single point in VASP, after one in r²SCAN+rVV10, 3 runs (12 atoms): 171 to 297 s each on 8 vCPUs (AMD EPYC).", "a crystal's single points in VASP, in r²SCAN+rVV10, r²SCAN, PBEsol and the LDA, with Bader's charges by critic2, 2 runs (12 atoms): 179 to 240 s each on 16 vCPUs (AMD EPYC).", "a crystal's r²SCAN+rVV10 relaxation in VASP, with steps from PET-MAD, 2 runs (12 atoms): 330 to 446 s each on 8 vCPUs (Intel Xeon)."]}